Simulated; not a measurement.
{"formula": "V6CP2", "space_group": "C2/m", "property": "orbital make-up of the electronic states", "method": {"name": "r²SCAN, with Löwdin's projections of the states", "program": "our DFT code", "known_error": "In our tests on 61 crystals, our DFT code and VASP agreed within 0.05 eV on a centre and 1 point on a share nine times in ten, but another choice of orbitals often changes a share by 10 to 60% of itself, and typically moves a centre by 0.1 eV, or by 0.3 for an early metal's d and 0.7 for a metal's p."}, "notes": ["Our DFT code projects the states on free atoms' orbitals, made orthogonal by Löwdin's method, and our own script averages over energy, so counts and shares are approximate.", "A shell's centre is the mean energy of the middle 80% of its filled states, over all its element's atoms, and its marks are the means around their 10% and 90% points. Its count includes its share of the bonds, so a formally empty shell has one too.", "Energies are from the Fermi level, and states are counted down to −17 eV. A shell may have gaps between its marks, so its centre is a mean and needn't be a level. Weight in a distant band can pull a mark far out, and the centre too.", "Densities of states are of both spins, and are converged to about 5%, except beside narrow peaks and in dips. Those at the Fermi level are averaged over about 0.1 eV, so beside a steep edge they take in its tail.", "The rest of the states lies in shells that aren't named, such as most elements' outer s, or in no orbital, as between the atoms. Most metals' empty p shells aren't projected on, so their neighbours' counts and shares take in part of that weight."], "values": {"filled_shells": {"V 3d": {"electrons_per_atom": 4.0, "centre_eV": -2.32, "lower_mark_eV": -5.8, "upper_mark_eV": -0.6}, "C 2p": {"electrons_per_atom": 3.3, "centre_eV": -4.57, "lower_mark_eV": -6.4, "upper_mark_eV": -3.0}, "P 3p": {"electrons_per_atom": 3.7, "centre_eV": -5.14, "lower_mark_eV": -6.8, "upper_mark_eV": -2.8}}, "states_at_the_fermi_level_per_eV_per_atom": 0.52, "mean_states_per_eV_per_atom_in_ranges_from_the_fermi_level": {"−1.5 to 0 eV": 0.65, "−0.3 to 0 eV": 0.56, "0 to 0.3 eV": 0.57, "0 to 1.5 eV": 1.02}, "shares_at_the_fermi_level_percent": {"V 3d": 92, "P 3p": 2, "C 2p": 1, "the rest": 5}, "states_at_the_fermi_level_per_eV_per_atom_of_its_element": {"V 3d": 0.72, "C 2p": 0.053, "P 3p": 0.054}}, "structure": {"cell": {"a": 9.523, "b": 3.113, "c": 7.213, "beta": 90.92}, "sites": [["V", "4i", 0.0432, 0, 0.7228], ["V", "4i", 0.3548, 0, 0.5626], ["V", "4i", 0.3678, 0, 0.9517], ["C", "2a", 0, 0, 0], ["P", "4i", 0.2585, 0, 0.2496]], "relaxed_in": "r²SCAN", "starting_structure": "a calculated one from the Alexandria database"}, "ground_state": {"method": "r²SCAN", "program": "our DFT code", "energy_above_hull_meV_per_atom": 3, "magnetic_order": "none"}, "notes_on_the_results": {"notes": ["Within 1.5 eV of the Fermi level the density of states, per eV and atom and averaged over about 0.1 eV, is highest (1.37) at +1.40 eV. Within 1.5 eV of the Fermi level it is lowest (0.34) at −0.60 eV."]}, "run_times": {"this_property": ["Our DFT code, r²SCAN single point with density of states (9 atoms, 720 k-points, 4,356-point k-mesh for the density of states): 35 s on 16 vCPUs (AMD EPYC)."]}}